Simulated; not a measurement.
{"formula": "HfZr9Zn2", "space_group": "P4/mmm", "property": "orbital make-up of the electronic states", "method": {"name": "r²SCAN, with Löwdin's projections of the states", "program": "our DFT code", "known_error": "In our tests on 61 crystals, our DFT code and VASP agreed within 0.05 eV on a centre and 1 point on a share nine times in ten, but another choice of orbitals often changes a share by 10 to 60% of itself, and typically moves a centre by 0.1 eV, or by 0.3 for an early metal's d and 0.7 for a metal's p."}, "notes": ["Our DFT code projects the states on free atoms' orbitals, made orthogonal by Löwdin's method, and our own script averages over energy, so counts and shares are approximate.", "A shell's centre is the mean energy of the middle 80% of its filled states, over all its element's atoms, and its marks are the means around their 10% and 90% points. Its count includes its share of the bonds, so a formally empty shell has one too.", "In our tests against measurement (in arXiv:1505.05245 and arXiv:2007.11150), r²SCAN put the d states of Zn and Cd 1.6 to 3.2 eV too high.", "Energies are from the Fermi level, and states are counted down to −17 eV. A shell may have gaps between its marks, so its centre is a mean and needn't be a level. Weight in a distant band can pull a mark far out, and the centre too.", "Densities of states are of both spins, and are converged to about 5%, except beside narrow peaks and in dips. Those at the Fermi level are averaged over about 0.1 eV, so beside a steep edge they take in its tail.", "The rest of the states lies in shells that aren't named, such as most elements' outer s, or in no orbital, as between the atoms. Most metals' empty p shells aren't projected on, so their neighbours' counts and shares take in part of that weight.", "These states are calculated without spin–orbit coupling, which would split Hf 5d."], "structure": {"cell": {"a": 4.415, "c": 13.193}, "sites": [["Hf", "1a", 0, 0, 0], ["Zr", "1c", 0.5, 0.5, 0], ["Zr", "2e", 0, 0.5, 0.5], ["Zr", "2h", 0.5, 0.5, 0.3406], ["Zr", "4i", 0, 0.5, 0.1728], ["Zn", "2g", 0, 0, 0.3391]], "relaxed_in": "r²SCAN", "starting_structure": "a calculated one from the Alexandria database"}, "values": {"filled_shells": {"Hf 5d": {"electrons_per_atom": 3.0, "centre_eV": -1.48, "lower_mark_eV": -2.7, "upper_mark_eV": -0.4}, "Zr 4d": {"electrons_per_atom": 3.2, "centre_eV": -1.38, "lower_mark_eV": -3.1, "upper_mark_eV": -0.3}, "Zn 3d": {"electrons_per_atom": 9.9, "centre_eV": -6.81, "lower_mark_eV": -6.9, "upper_mark_eV": -6.8}}, "states_at_the_fermi_level_per_eV_per_atom": 0.97, "mean_states_per_eV_per_atom_in_ranges_from_the_fermi_level": {"−1.5 to 0 eV": 1.17, "−0.3 to 0 eV": 0.95, "0 to 0.3 eV": 0.91, "0 to 1.5 eV": 1.04}, "shares_at_the_fermi_level_percent": {"Zr 4d": 75, "Hf 5d": 6, "the rest": 19}, "states_at_the_fermi_level_per_eV_per_atom_of_its_element": {"Hf 5d": 0.69, "Zr 4d": 0.97, "Zn 3d": 0.01}}, "ground_state": {"method": "r²SCAN", "program": "our DFT code", "energy_above_hull_meV_per_atom": 58, "magnetic_order": "none"}, "notes_on_the_results": {"notes": ["Within 1.5 eV of the Fermi level the density of states, per eV and atom and averaged over about 0.1 eV, is highest (1.35) at −1.45 eV. It stays above half of that from −2.43 to +1.43 eV, which reaches beyond those 1.5 eV. Within 1.5 eV of the Fermi level it is lowest (0.61) at the upper end of that range."]}, "run_times": {"this_property": ["Our DFT code, r²SCAN single point with density of states (12 atoms, 192 k-points, 1,125-point k-mesh for the density of states): 49 s on 16 vCPUs (Intel Xeon)."]}}